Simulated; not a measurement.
{"material": "amorphous Mg₀.₉Ga₀.₁O₁.₀₅ on 4H-SiC", "family": "amorphous insulators on GaN and silicon carbide", "design": {"channel": "4H-SiC", "host": "Mg", "guest": "Ga", "share": 0.1, "nitrogen": 0}, "what": "one cell of amorphous Mg₀.₉Ga₀.₁O₁.₀₅", "formula": "Ga6Mg58O67", "method": "Quenched from the melt with the learned potential PET-MAD, which also gave the vibrations, and relaxed with its cell in r²SCAN (our DFT code). The gap with vibrations is from one snapshot, so its difference from the gap at rest is noisy. A gap is at Γ. It passes over one filled level for every 20 anions, and up to as many empty ones that are spread over fewer than ten atoms. The optical permittivity is from r²SCAN in VASP.", "check_against_measurements": {"summary": "Barriers for holes were compared with 18 photoemission values from three groups, mostly of simple oxides on GaN. A change of insulator within one group's values was 0.63 eV off, against 1.03 eV for predicting no change, but among the metal oxides alone it was hardly better than predicting no change. Barriers for electrons failed the same check (1.6 eV off, no better than no change), and oxynitrides, the interface's own dipole and the other properties are unchecked.", "properties": {"barrier for holes": {"bar": "missed, with an error in a change of 0.63 eV, where 0.5 was allowed and predicting no change gives 1.03", "least_change_taken_as_resolved": "0.65 eV"}}, "failed": {"barrier for electrons": "an error in a change of 1.63 eV, against a bar of 0.50 and 1.60 for predicting no change"}}, "known_limit": "Against 12 measured cases on GaN and SiC, ten of this method's conduction edges were within about 0.8 eV, as often high as low. MgO's was about 3 eV too low, and that of an oxide of Al and Ti 1.5 eV too high. So a change in the barrier for electrons between insulators was no better than predicting none.", "caveats": ["By our own rule, a cell is partly crystallised if its cations' strongest Bragg peak is over half a perfect crystal's. Glassy ones have 0.15 to 0.4 of it, and some lie between.", "The hybrid's gaps of these glasses can miss those of real films by about 2 eV either way. Silica's is 9.9 eV against a measured 8.9 (Afanas'ev and Stesmans, 2000), and MgO's barriers on GaN are 2.3 eV for holes and 0.1 for electrons, against a measured 1.2 and 2.8 (Supardan and colleagues, 2019)."], "quench_ps": 14.7, "partly_crystallised": false, "density_g_cm3": 3.144, "optical_permittivity_zz": 2.953, "gap_ev": {"r2scan": 3.162, "hse06": 4.147, "dielectric_dependent_pbe0": 5.704, "dielectric_dependent_pbe0_with_vibrations": 5.488}, "cations": {"Ga": {"anions_around": 4.0, "median_bond_angstrom": 1.855}, "Mg": {"anions_around": 4.586, "median_bond_angstrom": 2.027}}, "largest_force_left_ev_angstrom": 0.037, "structure_from_learned_potential": {"lattice_angstrom": [[11.528, 0.0, 0.0], [0.0, 11.528, 0.0], [0.0, 0.0, 11.528]], "sites_fractional": [["O", 0.6405, 0.7358, 0.7488], ["O", 0.8982, 0.5643, 0.1458], ["Ga", 0.5938, 0.7437, 0.9007], ["O", 0.2841, 0.4258, 0.5804], ["O", 0.5305, 0.4638, 0.7196], ["Mg", 0.6245, 0.8787, 0.6352], ["O", 0.8148, 0.0358, 0.9239], ["Mg", 0.3804, 0.7352, 0.0313], ["O", 0.6599, 0.6029, 0.5317], ["Mg", 0.6498, 0.4712, 0.8558], ["O", 0.8691, 0.8137, 0.1694], ["Mg", 0.8101, 0.871, 0.0066], ["Mg", 0.5017, 0.0057, 0.8505], ["Mg", 0.8188, 0.7504, 0.7387], ["O", 0.5974, 0.2308, 0.5652], ["Ga", 0.8201, 0.6063, 0.516], ["O", 0.0085, 0.7985, 0.7193], ["Mg", 0.3187, 0.3126, 0.6966], ["Mg", 0.7959, 0.0426, 0.7521], ["O", 0.4229, 0.1871, 0.742], ["Mg", 0.2446, 0.8529, 0.2412], ["Ga", 0.0925, 0.9284, 0.6855], ["Mg", 0.6726, 0.8544, 0.2015], ["Mg", 0.265, 0.1614, 0.4803], ["O", 0.1245, 0.5957, 0.5355], ["O", 0.8797, 0.1521, 0.6416], ["Mg", 0.4119, 0.2327, 0.9225], ["O", 0.0801, 0.0522, 0.8037], ["O", 0.7063, 0.2437, 0.0867], ["Mg", 0.5943, 0.6303, 0.1196], ["Mg", 0.7301, 0.0707, 0.372], ["O", 0.6603, 0.6934, 0.2856], ["O", 0.5049, 0.7766, 0.5125], ["O", 0.6594, 0.7859, 0.0431], ["O", 0.7491, 0.0227, 0.1976], ["O", 0.2519, 0.8464, 0.4141], ["Mg", 0.2597, 0.3911, 0.0563], ["O", 0.4123, 0.3066, 0.0826], ["Mg", 0.9199, 0.9639, 0.227], ["Mg", 0.6657, 0.7755, 0.4384], ["Mg", 0.3707, 0.4489, 0.4341], ["Mg", 0.3533, 0.8194, 0.7736], ["O", 0.0281, 0.9819, 0.5537], ["Mg", 0.6519, 0.5185, 0.3335], ["Mg", 0.1102, 0.9542, 0.4106], ["Mg", 0.0409, 0.1869, 0.6958], ["Mg", 0.8877, 0.609, 0.9831], ["O", 0.2877, 0.8652, 0.0827], ["O", 0.6794, 0.9467, 0.4773], ["O", 0.3417, 0.6059, 0.3848], ["O", 0.2525, 0.9252, 0.6716], ["O", 0.056, 0.6599, 0.0009], ["O", 0.1917, 0.2376, 0.1611], ["Mg", 0.3523, 0.2222, 0.2126], ["Mg", 0.5165, 0.2597, 0.4161], ["Mg", 0.0697, 0.5394, 0.1343], ["O", 0.3078, 0.5777, 0.9904], ["Mg", 0.8397, 0.1753, 0.1595], ["O", 0.5159, 0.8872, 0.2735], ["O", 0.4064, 0.0567, 0.4828], ["Mg", 0.8959, 0.368, 0.3565], ["O", 0.5613, 0.1423, 0.3057], ["Mg", 0.8775, 0.4367, 0.752], ["O", 0.0891, 0.9254, 0.2422], ["Mg", 0.2722, 0.0814, 0.7524], ["Mg", 0.1893, 0.6809, 0.4047], ["Mg", 0.1325, 0.4083, 0.8414], ["O", 0.8976, 0.0215, 0.3798], ["Mg", 0.2983, 0.5896, 0.2177], ["Mg", 0.5774, 0.277, 0.7394], ["O", 0.8042, 0.2344, 0.4209], ["O", 0.3387, 0.2848, 0.3756], ["Ga", 0.4564, 0.019, 0.3334], ["O", 0.5387, 0.075, 0.0065], ["O", 0.1447, 0.5662, 0.775], ["O", 0.4764, 0.939, 0.6928], ["O", 0.9132, 0.324, 0.1953], ["O", 0.2008, 0.4559, 0.2135], ["O", 0.4612, 0.8363, 0.9125], ["O", 0.8449, 0.7504, 0.4469], ["O", 0.3818, 0.6563, 0.7267], ["Mg", 0.165, 0.3189, 0.3145], ["O", 0.8127, 0.472, 0.9124], ["Mg", 0.4137, 0.5227, 0.8483], ["Mg", 0.8615, 0.918, 0.5163], ["Mg", 0.143, 0.0843, 0.2085], ["Mg", 0.2007, 0.9321, 0.9546], ["O", 0.1375, 0.1223, 0.3783], ["O", 0.4385, 0.6713, 0.1756], ["O", 0.5407, 0.4251, 0.4224], ["O", 0.5805, 0.3168, 0.9039], ["O", 0.8551, 0.7491, 0.9004], ["Ga", 0.7645, 0.2405, 0.5761], ["Mg", 0.5307, 0.6525, 0.6412], ["O", 0.7434, 0.3687, 0.6716], ["Mg", 0.9794, 0.0495, 0.9509], ["O", 0.0919, 0.409, 0.0024], ["O", 0.041, 0.3308, 0.4355], ["Mg", 0.6171, 0.4413, 0.5744], ["O", 0.2079, 0.7904, 0.8635], ["O", 0.3412, 0.0521, 0.221], ["O", 0.0281, 0.3588, 0.7166], ["Mg", 0.6149, 0.1131, 0.1501], ["Mg", 0.6786, 0.1601, 0.934], ["O", 0.3018, 0.3673, 0.8593], ["O", 0.2046, 0.1938, 0.6379], ["Mg", 0.5725, 0.3552, 0.0732], ["O", 0.8233, 0.5165, 0.3829], ["O", 0.5546, 0.5898, 0.9429], ["Mg", 0.1087, 0.4144, 0.5639], ["O", 0.1547, 0.6923, 0.2318], ["Mg", 0.2625, 0.5806, 0.6405], ["Mg", 0.0381, 0.6472, 0.6649], ["Mg", 0.0198, 0.7891, 0.8853], ["Mg", 0.4617, 0.7277, 0.3404], ["Mg", 0.5137, 0.0916, 0.624], ["Mg", 0.3695, 0.8923, 0.5412], ["O", 0.7904, 0.8996, 0.6719], ["Mg", 0.0462, 0.7908, 0.1323], ["Mg", 0.8048, 0.4227, 0.1055], ["Mg", 0.8424, 0.6704, 0.2707], ["O", 0.9894, 0.1161, 0.1075], ["O", 0.3228, 0.0528, 0.9155], ["Mg", 0.0435, 0.2802, 0.097], ["Ga", 0.1873, 0.6399, 0.9104], ["O", 0.6388, 0.1086, 0.7704], ["O", 0.6497, 0.4749, 0.164], ["O", 0.8791, 0.5926, 0.6648], ["Mg", 0.9785, 0.1515, 0.4524], ["O", 0.0375, 0.9045, 0.0009], ["Mg", 0.399, 0.9907, 0.0647]]}, "structure_after_r2scan": {"lattice_angstrom": [[11.511, -0.178, 0.12], [-0.178, 11.552, 0.105], [0.12, 0.105, 11.522]], "sites_fractional": [["O", 0.6409, 0.7361, 0.7493], ["O", 0.8934, 0.5634, 0.1483], ["Ga", 0.5936, 0.743, 0.9015], ["O", 0.2839, 0.4296, 0.5813], ["O", 0.5305, 0.4658, 0.7196], ["Mg", 0.6261, 0.88, 0.6372], ["O", 0.8173, 0.0367, 0.9235], ["Mg", 0.3775, 0.7367, 0.0327], ["O", 0.6615, 0.6076, 0.5361], ["Mg", 0.649, 0.4729, 0.8533], ["O", 0.8676, 0.8142, 0.1692], ["Mg", 0.8136, 0.8683, 0.0057], ["Mg", 0.5039, 0.006, 0.8514], ["Mg", 0.8207, 0.752, 0.7392], ["O", 0.5981, 0.2296, 0.5626], ["Ga", 0.8219, 0.6065, 0.5175], ["O", 0.0102, 0.7981, 0.7196], ["Mg", 0.3231, 0.3154, 0.6944], ["Mg", 0.7986, 0.0435, 0.7514], ["O", 0.4233, 0.189, 0.7407], ["Mg", 0.2423, 0.8543, 0.2438], ["Ga", 0.0927, 0.9317, 0.6838], ["Mg", 0.6693, 0.8529, 0.2009], ["Mg", 0.2651, 0.1602, 0.4796], ["O", 0.123, 0.5951, 0.5385], ["O", 0.8814, 0.1548, 0.636], ["Mg", 0.4107, 0.2358, 0.92], ["O", 0.0804, 0.0541, 0.8005], ["O", 0.7106, 0.2441, 0.0857], ["Mg", 0.5909, 0.6262, 0.1173], ["Mg", 0.7317, 0.067, 0.3731], ["O", 0.6558, 0.6922, 0.2877], ["O", 0.4999, 0.7723, 0.5125], ["O", 0.6592, 0.7845, 0.0428], ["O", 0.7489, 0.0218, 0.2001], ["O", 0.2473, 0.8484, 0.4165], ["Mg", 0.2601, 0.395, 0.055], ["O", 0.4123, 0.311, 0.0785], ["Mg", 0.9204, 0.9649, 0.2243], ["Mg", 0.6651, 0.7684, 0.4434], ["Mg", 0.3719, 0.4501, 0.434], ["Mg", 0.3554, 0.8201, 0.7739], ["O", 0.0278, 0.9853, 0.5537], ["Mg", 0.6527, 0.5173, 0.3304], ["Mg", 0.107, 0.9561, 0.4094], ["Mg", 0.0424, 0.1882, 0.6927], ["Mg", 0.8854, 0.6074, 0.9841], ["O", 0.2876, 0.8646, 0.0852], ["O", 0.6823, 0.9391, 0.4768], ["O", 0.338, 0.6056, 0.384], ["O", 0.2529, 0.9278, 0.6724], ["O", 0.0545, 0.6594, 0.0028], ["O", 0.1937, 0.2389, 0.1585], ["Mg", 0.3531, 0.2248, 0.2112], ["Mg", 0.5192, 0.261, 0.4138], ["Mg", 0.0646, 0.5359, 0.1347], ["O", 0.3054, 0.5778, 0.9907], ["Mg", 0.8406, 0.1754, 0.1621], ["O", 0.5115, 0.8901, 0.2705], ["O", 0.4049, 0.0565, 0.4818], ["Mg", 0.8974, 0.3696, 0.357], ["O", 0.5617, 0.1442, 0.3041], ["Mg", 0.8774, 0.4347, 0.7525], ["O", 0.0888, 0.9256, 0.2418], ["Mg", 0.2702, 0.0833, 0.7536], ["Mg", 0.1877, 0.6811, 0.4064], ["Mg", 0.1325, 0.4078, 0.8401], ["O", 0.8998, 0.0221, 0.3774], ["Mg", 0.2927, 0.5903, 0.2194], ["Mg", 0.5822, 0.2741, 0.7383], ["O", 0.8038, 0.2317, 0.4181], ["O", 0.341, 0.2864, 0.374], ["Ga", 0.4537, 0.0201, 0.3318], ["O", 0.5416, 0.073, 0.0085], ["O", 0.1424, 0.5672, 0.7763], ["O", 0.4778, 0.9386, 0.6929], ["O", 0.9156, 0.3248, 0.1962], ["O", 0.1947, 0.455, 0.2127], ["O", 0.4632, 0.8351, 0.9119], ["O", 0.848, 0.7501, 0.4445], ["O", 0.3803, 0.6564, 0.7305], ["Mg", 0.1648, 0.3147, 0.3154], ["O", 0.8112, 0.4705, 0.9122], ["Mg", 0.4123, 0.5234, 0.8494], ["Mg", 0.8618, 0.9169, 0.5146], ["Mg", 0.1442, 0.085, 0.2072], ["Mg", 0.2033, 0.9296, 0.9575], ["O", 0.138, 0.1263, 0.3759], ["O", 0.4374, 0.6705, 0.1737], ["O", 0.5412, 0.4266, 0.4256], ["O", 0.5841, 0.3139, 0.9017], ["O", 0.856, 0.7474, 0.9007], ["Ga", 0.7647, 0.2407, 0.5734], ["Mg", 0.5302, 0.6504, 0.6445], ["O", 0.7439, 0.3674, 0.6688], ["Mg", 0.9827, 0.0508, 0.9506], ["O", 0.0912, 0.4099, 0.0013], ["O", 0.0401, 0.3305, 0.4375], ["Mg", 0.6189, 0.444, 0.5748], ["O", 0.2095, 0.7906, 0.8666], ["O", 0.3398, 0.0542, 0.2212], ["O", 0.0274, 0.3576, 0.7178], ["Mg", 0.6176, 0.1092, 0.1505], ["Mg", 0.6819, 0.1606, 0.9329], ["O", 0.3014, 0.3681, 0.8576], ["O", 0.2075, 0.1957, 0.6366], ["Mg", 0.5753, 0.352, 0.0699], ["O", 0.8207, 0.5143, 0.3871], ["O", 0.5549, 0.5866, 0.9428], ["Mg", 0.1085, 0.4159, 0.5633], ["O", 0.1515, 0.6925, 0.2347], ["Mg", 0.2626, 0.5825, 0.6403], ["Mg", 0.0381, 0.6473, 0.6678], ["Mg", 0.0226, 0.7889, 0.8859], ["Mg", 0.4628, 0.7263, 0.3383], ["Mg", 0.509, 0.0919, 0.6229], ["Mg", 0.3681, 0.8898, 0.5405], ["O", 0.7929, 0.9016, 0.6728], ["Mg", 0.0456, 0.7901, 0.1335], ["Mg", 0.8036, 0.4181, 0.1067], ["Mg", 0.8407, 0.672, 0.2708], ["O", 0.9889, 0.1152, 0.1085], ["O", 0.324, 0.0534, 0.9166], ["Mg", 0.0459, 0.2805, 0.099], ["Ga", 0.1862, 0.6381, 0.911], ["O", 0.6416, 0.1083, 0.7707], ["O", 0.648, 0.4722, 0.1637], ["O", 0.878, 0.5921, 0.6661], ["Mg", 0.9768, 0.1518, 0.4537], ["O", 0.0373, 0.905, 0.0004], ["Mg", 0.3987, 0.9929, 0.0677]]}, "run_times": ["r²SCAN and HSE06 on the channel's crystal in our DFT code (8 atoms): 8 s on 16 vCPUs (Intel Xeon).", "melt, quench and vibrations of the glass with PET-MAD, 6 runs (131 atoms): 2,876 to 3,607 s each on 4 vCPUs (AMD EPYC).", "r²SCAN relaxation of the glass in our DFT code, 6 runs (131 atoms): 133 to 671 s each on 16 vCPUs (AMD EPYC, Intel Xeon).", "levels of the glass in our DFT code, once with HSE06 and twice with dielectric-dependent PBE0, 6 runs (131 atoms): 381 to 1,175 s each on 16 vCPUs (AMD EPYC).", "melt and quench of the insulator on the channel with PET-MAD, 10 runs (303 atoms): 1,230 to 1,816 s each on 16 vCPUs (AMD EPYC, Intel Xeon).", "r²SCAN relaxation of the stack in our DFT code, 10 runs (399 atoms): 171 to 606 s each on 16 vCPUs (Intel Xeon)."]}